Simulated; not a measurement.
{"material": "Ti on AlGaN₂(0001)", "family": "contacts to nitride semiconductors", "design": {"semiconductor": "AlGaN2", "face": "(0001)", "contact": "Ti"}, "name": "Ti on AlGaN₂(0001)", "semiconductor": "AlGaN2", "semiconductor_face": "(0001)", "contact": "Ti", "contact_structure": "hcp", "contact_space_group": "P6_3/mmc", "spin": "none, so any magnetic order is left out", "terminating_element": null, "segregated_element": null, "method": "Periodic cells of alternating semiconductor and contact, each with two interfaces and its own orientation of the contact, which takes the strain. The learned potential PET-MAD chose each cell's endings and arrangement. Our DFT code then relaxed all but the semiconductor's middle in r²SCAN (PAW, 480 eV). A barrier joins r²SCAN's Fermi level to the bulk's HSE06 band edges through the electrostatic potential in that middle, with spin–orbit coupling in the valence edge. It is the named face's, and the interface energy is the mean of that face's and the opposite one's. The interface energy is against the bulk semiconductor and the strained contact, whose strain energy is the learned potential's, at the chemical potentials given, which are in the middle of any range that is left free, and against the pure element for any added atoms. That with no reservoir has each cell at the potentials that favour it least, of those that the two crystals allow with the difference between the two mixed elements held as given. A relaxation has settled once its forces are under 0.12 eV/Å and the next step promises under 0.03 eV, or once they are under 0.35 eV/Å and two steps have gained under 0.03 eV.", "check_against_measurements": {"summary": "This method failed its comparison with measurements on such contacts. Against published electron barriers of 13 contacts on GaN and AlN, it was 1.16 eV off (root mean square), though studies of n-type and p-type layers differ by more than that among themselves. Within one study, the difference between two contacts was 1.00 eV off, which is worse than the 0.42 eV of predicting none. AlGaN₂, BN, most compounds and interface energies are unchecked. That comparison came before the search was made to favour stoichiometric faces, and a rerun of most of its cases was still worse than predicting none. The calculated gaps of GaN and AlN are 3.15 and 5.61 eV, against a measured 3.43 (Liu et al., MRS Proceedings) and 6.02 (Physical Review B 82, 075208, 2010). So these values are this method's, and aren't known to be a real contact's.", "properties": {}}, "notes": ["across this face the ordered alloy is a stack of pure planes, and each face is tried with only three of its four endings, so which parent compound's layer the contact meets, and a surplus of up to a plane, needn't be a preference", "on this polar face the barrier is rough, as the potential's slope in the semiconductor's middle is followed in a straight line to the face", "every interface is clean and at 0 K; the search lets the outer 3 to 4 Å of each crystal mix, which for a reactive metal can take up most or all of the contact, as that may be only 11 Å thick", "the search is short and can miss the lowest arrangement, and the barriers have no image lowering or band bending", "the k-mesh is shifted to leave out the zone's centre, so states at a band's very edge aren't sampled; a negative barrier means that the Fermi level lies in the band, and its size is rough", "VASP supplied the band edges' small steps from the k-mesh to the true extrema, and the spin–orbit shift", "the two mixed elements' chemical potentials differ as the energies of formation of AlN and GaN do, or as nearly as the contact allows", "in choosing the cells, any more or less N than a stoichiometric face has was priced at whichever end of the semiconductor's range of chemical potentials favours it least", "AlGaN₂ is an ordered crystal, which stands for the alloy with equal parts", "the search could add or remove outer atoms, so the element that meets the contact needn't be the one that usually ends this face"], "caution": "Some of these results are doubtful; see the notes after them.", "electron_barrier_eV": 1.08, "hole_barrier_eV": 3.1, "hse06_band_gap_eV": 4.18, "interface_energy_J_per_m2": -3.14, "interface_energy_with_no_reservoir_J_per_m2": -2.67, "values_are": "means over the cells", "cells_without_a_result": 0, "barrier_standard_error_eV": 0.19, "barrier_standard_error_is": "from the 0.27 eV by which such a contact's cells usually scatter", "chemical_potentials_against_the_elements_eV": {"Al": -2.6, "Ga": -0.65, "N": -0.65, "Ti": 0.0}, "cells": [{"contact_face": "(10-11)", "contact_strains_percent": [0.3, -3.7], "area_angstrom2": 60.0, "formula": "Al28Ga31N63Ti45", "electron_barrier_eV": 1.02, "hole_barrier_eV": 3.17, "interface_energy_J_per_m2": -3.31, "rough_electron_barrier_at_the_opposite_face_eV": 1.69, "k_mesh": [6, 2, 1], "largest_force_eV_per_angstrom": 0.113, "relaxation_settled": true, "thickest_mixed_layer_angstrom": 2.9, "contact_atoms": 45, "contact_atoms_over_3.6_angstrom_from_the_semiconductors": 8, "structure_from_the_learned_potential": {"lattice_angstrom": [[0.0, 5.448, 0.0], [-11.009, -2.724, 0.0], [1.854, 0.578, 34.62]], "species": ["Ti", "N", "Ti", "Ti", "N", "Ti", "Ti", "Ti", "Ti", "Ti", "N", "N", "N", "N", "Ti", "Ga", "N", "Ti", "Ti", "Ti", "Ti", "Ti", "Ti", "Ga", "Ga", "Ga", "Ga", "Ga", "Ga", "Ga", "Ga", "N", "N", "N", "N", "N", "N", "N", "Al", "Al", "Al", "Al", "Al", "Al", "Al", "N", "N", "N", "N", "N", "N", "N", "Ga", "Ga", "Ga", "Ga", "Ga", "Ga", "Ga", "N", "N", "N", "N", "N", "N", "N", "Al", "Al", "Al", "Al", "Al", "Al", "Al", "N", "N", "N", "N", "N", "N", "N", "Ga", "Ga", "Ga", "Ga", "Ga", "Ga", "Ga", "N", "N", "N", "N", "N", "N", "N", "Al", "Al", "Al", "Al", "Al", "Al", "Al", "N", "N", "N", "N", "N", "N", "N", "Ga", "Ga", "Ga", "Ga", "Ga", "Ga", "Ga", "Al", "N", "N", "Al", "N", "N", "Al", "Al", "Al", "N", "N", "N", "Al", "Al", "N", "N", "Ti", "N", "Ti", "N", "Ti", "Ti", "Ti", "N", "Ti", "Ti", "N", "N", "Ti", "Ti", "Ti", "Ti", "Ti", "Ga", "Ti", "Ti", "Ti", "Ti", "Ti", "Ti", "Ti", "Ti", "Ti", "Ti", "Ti", "Ti", "Ti", "Ti", "Ti", "Ti", "Ti", "Ti"], "cartesian_positions_angstrom": [[-4.346, -0.223, -14.85], [-2.587, 4.38, -14.822], [-6.187, 1.761, -14.774], [-1.594, 0.726, -14.565], [-10.813, 2.463, -14.468], [-9.97, -1.144, -14.426], [-7.262, -1.012, -14.474], [-3.534, 2.589, -14.523], [-0.877, 3.525, -14.288], [-8.988, 1.676, -14.168], [-5.802, 0.089, -13.509], [-7.202, 2.651, -13.331], [-8.64, -0.217, -13.168], [-0.475, 1.906, -13.073], [-5.436, 3.646, -12.596], [-2.599, -0.602, -12.463], [-3.81, 2.577, -12.6], [-11.064, -2.675, -12.224], [-7.201, 0.856, -12.233], [-4.531, 0.886, -11.99], [-8.342, -1.952, -11.946], [-10.132, 0.186, -11.851], [-1.985, 2.376, -11.846], [-3.985, 4.311, -9.913], [-6.296, -0.776, -10.511], [-1.248, 4.315, -9.919], [-9.344, 1.928, -9.945], [-6.204, 2.0, -9.975], [-0.31, 1.606, -9.824], [-8.574, -0.658, -9.741], [-3.261, 1.666, -9.714], [-6.292, 1.862, -7.985], [-1.524, 4.492, -7.91], [-9.435, 1.844, -7.927], [-0.033, 1.788, -7.876], [-4.652, -0.932, -7.925], [-7.938, -0.848, -7.882], [-3.152, 1.769, -7.801], [-6.277, 0.016, -7.407], [-4.724, 2.724, -7.302], [-7.871, 2.753, -7.35], [-3.111, -0.044, -7.277], [-11.0, 2.71, -7.298], [-1.585, 2.702, -7.277], [-9.487, 0.043, -7.271], [-9.454, 0.013, -5.412], [-6.288, 0.007, -5.497], [-7.862, 2.731, -5.461], [-3.135, -0.016, -5.409], [-4.732, 2.721, -5.429], [0.002, -0.002, -5.426], [-1.576, 2.719, -5.413], [-11.015, -0.911, -4.74], [-7.857, -0.898, -4.774], [-9.43, 1.83, -4.746], [-4.729, -0.907, -4.762], [-6.3, 1.811, -4.764], [-1.565, 4.532, -4.738], [-3.156, 1.81, -4.751], [-11.009, -0.908, -2.798], [-7.864, -0.908, -2.798], [-9.436, 1.816, -2.798], [-4.718, -0.908, -2.798], [-6.291, 1.816, -2.798], [-1.573, 4.54, -2.798], [-3.145, 1.816, -2.798], [-9.436, 0.0, -2.226], [-6.291, 0.0, -2.226], [-7.864, 2.724, -2.226], [-3.145, 0.0, -2.226], [-4.718, 2.724, -2.226], [0.0, 0.0, -2.226], [-1.573, 2.724, -2.226], [-9.436, 0.0, -0.334], [-6.291, 0.0, -0.334], [-7.864, 2.724, -0.334], [-3.145, 0.0, -0.334], [-4.718, 2.724, -0.334], [0.0, 0.0, -0.334], [-1.573, 2.724, -0.334], [-11.009, -0.908, 0.334], [-7.864, -0.908, 0.334], [-9.436, 1.816, 0.334], [-4.718, -0.908, 0.334], [-6.291, 1.816, 0.334], [-1.573, 4.54, 0.334], [-3.145, 1.816, 0.334], [-11.009, -0.908, 2.3], [-7.864, -0.908, 2.3], [-9.436, 1.816, 2.3], [-4.718, -0.908, 2.3], [-6.291, 1.816, 2.3], [-1.573, 4.54, 2.3], [-3.145, 1.816, 2.3], [-9.436, 0.0, 2.872], [-6.291, 0.0, 2.872], [-7.864, 2.724, 2.872], [-3.145, 0.0, 2.872], [-4.718, 2.724, 2.872], [0.0, 0.0, 2.872], [-1.573, 2.724, 2.872], [-9.436, 0.002, 4.777], [-6.296, 0.004, 4.776], [-7.864, 2.731, 4.779], [-3.14, -0.004, 4.79], [-4.72, 2.724, 4.773], [-0.003, -0.003, 4.785], [-1.571, 2.728, 4.784], [-11.004, -0.911, 5.407], [-7.867, -0.904, 5.422], [-9.435, 1.818, 5.419], [-4.725, -0.908, 5.405], [-6.293, 1.819, 5.42], [-1.567, 4.538, 5.433], [-3.148, 1.822, 5.398], [-1.561, 2.658, 7.973], [-3.154, 1.823, 7.378], [-4.733, -0.905, 7.384], [-6.297, 0.007, 7.953], [-9.429, 1.815, 7.405], [-1.576, 4.525, 7.48], [-3.18, 0.016, 7.915], [-4.716, 2.74, 7.954], [-10.977, 2.729, 8.021], [-6.287, 1.822, 7.407], [0.017, 1.8, 7.386], [-7.868, -0.904, 7.419], [-7.859, 2.725, 7.959], [-9.446, 0.006, 7.965], [-3.162, 0.023, 9.799], [-4.707, 2.783, 9.86], [-1.47, 4.516, 10.189], [-7.871, 2.7, 9.874], [-6.248, 1.828, 10.672], [-9.474, 0.008, 9.878], [-0.075, 1.762, 10.592], [-7.912, -0.918, 10.633], [-9.506, 1.839, 10.592], [-6.312, 0.013, 9.862], [-4.712, -0.818, 10.668], [-3.158, 1.829, 10.647], [-1.576, 2.824, 11.44], [-0.607, 0.039, 11.711], [-7.471, 3.045, 13.157], [-2.075, 4.259, 12.82], [-6.863, 0.324, 13.292], [-9.458, -0.218, 13.262], [-1.358, 1.601, 13.058], [-4.793, 3.66, 13.135], [-10.23, 2.472, 13.135], [-4.211, 0.966, 13.248], [-8.648, 1.543, 15.429], [-0.386, 3.586, 15.139], [-3.047, 2.87, 15.174], [-5.947, 2.173, 15.304], [-7.933, -1.119, 15.602], [-10.638, -1.79, 15.541], [-2.344, 0.173, 15.421], [-5.216, -0.521, 15.495], [-9.72, 0.036, 17.676], [-1.506, 2.035, 17.496], [-4.178, 1.33, 17.324], [-6.871, 0.701, 17.776], [-8.843, 2.764, 18.068], [-0.616, 4.758, 17.77], [-3.522, 4.093, 17.701], [-6.19, 3.443, 17.794]]}, "structure_relaxed_in_r2scan": {"lattice_angstrom": [[0.0, 5.448, 0.0], [-11.009, -2.724, 0.0], [1.721, 0.648, 34.565]], "species": ["Ti", "N", "Ti", "Ti", "N", "Ti", "Ti", "Ti", "Ti", "Ti", "N", "N", "N", "N", "Ti", "Ga", "N", "Ti", "Ti", "Ti", "Ti", "Ti", "Ti", "Ga", "Ga", "Ga", "Ga", "Ga", "Ga", "Ga", "Ga", "N", "N", "N", "N", "N", "N", "N", "Al", "Al", "Al", "Al", "Al", "Al", "Al", "N", "N", "N", "N", "N", "N", "N", "Ga", "Ga", "Ga", "Ga", "Ga", "Ga", "Ga", "N", "N", "N", "N", "N", "N", "N", "Al", "Al", "Al", "Al", "Al", "Al", "Al", "N", "N", "N", "N", "N", "N", "N", "Ga", "Ga", "Ga", "Ga", "Ga", "Ga", "Ga", "N", "N", "N", "N", "N", "N", "N", "Al", "Al", "Al", "Al", "Al", "Al", "Al", "N", "N", "N", "N", "N", "N", "N", "Ga", "Ga", "Ga", "Ga", "Ga", "Ga", "Ga", "Al", "N", "N", "Al", "N", "N", "Al", "Al", "Al", "N", "N", "N", "Al", "Al", "N", "N", "Ti", "N", "Ti", "N", "Ti", "Ti", "Ti", "N", "Ti", "Ti", "N", "N", "Ti", "Ti", "Ti", "Ti", "Ti", "Ga", "Ti", "Ti", "Ti", "Ti", "Ti", "Ti", "Ti", "Ti", "Ti", "Ti", "Ti", "Ti", "Ti", "Ti", "Ti", "Ti", "Ti", "Ti"], "cartesian_positions_angstrom": [[-4.339, -0.294, -14.879], [-2.533, 4.387, -14.799], [-6.051, 1.806, -14.781], [-1.537, 0.714, -14.622], [-10.765, 2.442, -14.491], [-9.904, -1.165, -14.497], [-7.216, -0.982, -14.523], [-3.448, 2.598, -14.484], [-0.818, 3.506, -14.31], [-8.925, 1.683, -14.252], [-5.748, 0.132, -13.532], [-7.144, 2.676, -13.38], [-8.584, -0.207, -13.21], [-0.396, 1.866, -13.127], [-5.396, 3.679, -12.641], [-2.578, -0.644, -12.454], [-3.807, 2.537, -12.584], [-10.99, -2.706, -12.296], [-7.15, 0.875, -12.285], [-4.52, 0.87, -11.905], [-8.306, -1.97, -11.976], [-10.085, 0.157, -11.911], [-1.926, 2.203, -11.867], [-4.04, 4.377, -9.834], [-6.323, -0.79, -10.557], [-1.332, 4.364, -9.965], [-9.323, 1.897, -9.957], [-6.182, 2.02, -9.977], [-0.288, 1.687, -9.832], [-8.586, -0.741, -9.739], [-3.273, 1.718, -9.697], [-6.299, 1.861, -7.964], [-1.537, 4.503, -7.91], [-9.442, 1.845, -7.924], [-0.042, 1.791, -7.872], [-4.661, -0.924, -7.859], [-7.951, -0.856, -7.863], [-3.157, 1.78, -7.774], [-6.29, 0.017, -7.413], [-4.734, 2.724, -7.296], [-7.878, 2.75, -7.357], [-3.111, -0.035, -7.27], [-11.008, 2.712, -7.317], [-1.59, 2.712, -7.289], [-9.496, 0.046, -7.286], [-9.459, 0.017, -5.405], [-6.294, 0.006, -5.478], [-7.866, 2.731, -5.447], [-3.133, -0.013, -5.388], [-4.734, 2.718, -5.406], [-0.0, 0.001, -5.42], [-1.578, 2.725, -5.402], [-11.018, -0.91, -4.752], [-7.864, -0.898, -4.785], [-9.434, 1.832, -4.757], [-4.732, -0.906, -4.772], [-6.305, 1.81, -4.769], [-1.564, 4.535, -4.744], [-3.155, 1.813, -4.758], [-11.009, -0.908, -2.798], [-7.864, -0.908, -2.798], [-9.436, 1.816, -2.798], [-4.718, -0.908, -2.798], [-6.291, 1.816, -2.798], [-1.573, 4.54, -2.798], [-3.145, 1.816, -2.798], [-9.436, 0.0, -2.226], [-6.291, 0.0, -2.226], [-7.864, 2.724, -2.226], [-3.145, 0.0, -2.226], [-4.718, 2.724, -2.226], [0.0, 0.0, -2.226], [-1.573, 2.724, -2.226], [-9.436, 0.0, -0.334], [-6.291, 0.0, -0.334], [-7.864, 2.724, -0.334], [-3.145, 0.0, -0.334], [-4.718, 2.724, -0.334], [0.0, 0.0, -0.334], [-1.573, 2.724, -0.334], [-11.009, -0.908, 0.334], [-7.864, -0.908, 0.334], [-9.436, 1.816, 0.334], [-4.718, -0.908, 0.334], [-6.291, 1.816, 0.334], [-1.573, 4.54, 0.334], [-3.145, 1.816, 0.334], [-11.009, -0.908, 2.3], [-7.864, -0.908, 2.3], [-9.436, 1.816, 2.3], [-4.718, -0.908, 2.3], [-6.291, 1.816, 2.3], [-1.573, 4.54, 2.3], [-3.145, 1.816, 2.3], [-9.436, 0.0, 2.872], [-6.291, 0.0, 2.872], [-7.864, 2.724, 2.872], [-3.145, 0.0, 2.872], [-4.718, 2.724, 2.872], [0.0, 0.0, 2.872], [-1.573, 2.724, 2.872], [-9.41, -0.004, 4.77], [-6.27, -0.005, 4.765], [-7.841, 2.714, 4.775], [-3.114, -0.01, 4.775], [-4.691, 2.713, 4.761], [0.026, -0.017, 4.774], [-1.541, 2.719, 4.765], [-10.981, -0.924, 5.42], [-7.838, -0.916, 5.424], [-9.411, 1.807, 5.442], [-4.696, -0.92, 5.411], [-6.258, 1.81, 5.426], [-1.539, 4.523, 5.444], [-3.109, 1.814, 5.422], [-1.47, 2.654, 8.037], [-3.071, 1.807, 7.377], [-4.681, -0.929, 7.365], [-6.237, -0.016, 7.946], [-9.367, 1.791, 7.438], [-1.521, 4.503, 7.442], [-3.114, -0.01, 7.907], [-4.629, 2.712, 7.966], [-10.948, 2.708, 8.038], [-6.217, 1.803, 7.396], [0.076, 1.773, 7.368], [-7.808, -0.928, 7.391], [-7.782, 2.708, 7.96], [-9.392, -0.045, 7.963], [-3.162, -0.048, 9.763], [-4.567, 2.71, 9.857], [-1.416, 4.632, 10.342], [-7.755, 2.692, 9.872], [-6.114, 1.797, 10.652], [-9.376, -0.102, 9.863], [-0.117, 2.018, 10.752], [-7.812, -0.946, 10.62], [-9.366, 1.726, 10.472], [-6.244, -0.009, 9.846], [-4.657, -0.883, 10.639], [-3.077, 1.674, 10.786], [-1.806, 3.096, 11.556], [-1.275, 0.408, 11.829], [-7.775, 2.941, 13.076], [-2.484, 4.524, 12.893], [-7.073, 0.263, 13.316], [-9.662, -0.27, 13.279], [-1.431, 1.926, 13.194], [-5.126, 3.675, 13.067], [-10.632, 2.397, 12.937], [-4.548, 1.048, 13.153], [-8.869, 1.646, 15.332], [-0.554, 3.626, 15.194], [-3.343, 2.805, 15.152], [-6.198, 2.257, 15.265], [-8.107, -1.08, 15.578], [-10.839, -1.775, 15.502], [-2.512, 0.153, 15.567], [-5.291, -0.438, 15.415], [-9.912, 0.064, 17.558], [-1.735, 2.121, 17.444], [-4.415, 1.377, 17.322], [-7.086, 0.769, 17.661], [-8.959, 2.83, 18.008], [-0.712, 4.826, 17.741], [-3.687, 4.166, 17.592], [-6.334, 3.534, 17.74]]}}, {"contact_face": "(10-11)", "contact_strains_percent": [0.3, -3.7], "area_angstrom2": 60.0, "formula": "Al28Ga28N63Ti48", "electron_barrier_eV": 1.15, "hole_barrier_eV": 3.03, "interface_energy_J_per_m2": -2.97, "rough_electron_barrier_at_the_opposite_face_eV": 1.07, "k_mesh": [6, 2, 1], "largest_force_eV_per_angstrom": 0.091, "relaxation_settled": true, "thickest_mixed_layer_angstrom": 1.4, "contact_atoms": 48, "contact_atoms_over_3.6_angstrom_from_the_semiconductors": 17, "structure_from_the_learned_potential": {"lattice_angstrom": [[0.0, 5.448, 0.0], [-11.009, -2.724, 0.0], [-3.1, 1.879, 34.585]], "species": ["Ti", "Ti", "Ti", "Ti", "Ti", "Ti", "Ti", "Ti", "N", "N", "N", "N", "Ti", "Ti", "Ti", "Ti", "Ti", "Ti", "Ti", "Ti", "N", "N", "Ga", "Ga", "Ga", "Ga", "Ga", "Ga", "Ga", "N", "N", "N", "N", "N", "N", "N", "Al", "Al", "Al", "Al", "Al", "Al", "Al", "N", "N", "N", "N", "N", "N", "N", "Ga", "Ga", "Ga", "Ga", "Ga", "Ga", "Ga", "N", "N", "N", "N", "N", "N", "N", "Al", "Al", "Al", "Al", "Al", "Al", "Al", "N", "N", "N", "N", "N", "N", "N", "Ga", "Ga", "Ga", "Ga", "Ga", "Ga", "Ga", "N", "N", "N", "N", "N", "N", "N", "Al", "Al", "Al", "Al", "Al", "Al", "Al", "N", "N", "N", "N", "N", "N", "N", "Ga", "Ga", "Ga", "Ga", "Ga", "Ga", "Ga", "Al", "N", "Al", "N", "N", "Al", "N", "N", "Al", "N", "Al", "Al", "Al", "N", "N", "N", "N", "Ti", "N", "Ti", "Ti", "Ti", "N", "N", "Ti", "Ti", "Ti", "Ti", "N", "N", "Ti", "Ti", "Ti", "Ti", "Ti", "Ti", "Ti", "Ti", "Ti", "Ti", "Ti", "Ti", "Ti", "Ti", "Ti", "Ti", "Ti", "Ti", "Ti", "Ti", "Ti", "Ti", "Ti", "Ti"], "cartesian_positions_angstrom": [[-6.296, 2.941, -14.398], [-3.64, 3.797, -14.464], [-1.026, 4.654, -14.504], [-2.895, 1.22, -14.501], [-5.583, 0.454, -14.47], [-9.187, 2.05, -14.161], [-8.146, -0.569, -14.258], [-10.927, -0.754, -14.223], [-1.318, 0.91, -13.223], [-10.922, 1.013, -13.135], [-9.475, -1.61, -13.034], [-3.423, 3.633, -12.494], [-5.204, -0.816, -12.264], [-1.645, 2.745, -12.078], [-10.894, 2.757, -12.018], [-2.637, -0.04, -11.996], [-4.595, 2.022, -11.962], [-7.825, 3.412, -11.883], [-7.279, 0.82, -11.912], [-9.75, 0.069, -11.831], [-6.579, -0.841, -10.784], [-4.104, 0.321, -10.781], [-1.153, 4.38, -9.93], [-9.242, 1.937, -9.922], [-0.226, 1.675, -9.9], [-3.075, 1.904, -9.847], [-6.316, 1.994, -9.819], [-4.784, 4.255, -9.766], [-8.232, -0.648, -9.741], [-1.534, 4.5, -7.961], [-0.016, 1.8, -7.923], [-9.411, 1.839, -7.913], [-3.141, 1.788, -7.903], [-6.29, 1.842, -7.896], [-4.733, -0.923, -7.88], [-7.891, -0.864, -7.858], [-3.118, -0.031, -7.35], [-10.995, 2.718, -7.325], [-1.568, 2.705, -7.312], [-6.3, 0.016, -7.303], [-7.876, 2.752, -7.296], [-9.475, 0.03, -7.293], [-4.705, 2.705, -7.278], [-9.453, 0.01, -5.427], [-6.289, 0.007, -5.434], [-7.862, 2.734, -5.428], [-3.137, -0.012, -5.465], [-4.714, 2.717, -5.42], [-0.003, -0.0, -5.447], [-1.577, 2.721, -5.441], [-11.016, -0.911, -4.749], [-7.87, -0.896, -4.751], [-9.44, 1.825, -4.747], [-4.712, -0.906, -4.754], [-6.294, 1.821, -4.742], [-1.57, 4.536, -4.754], [-3.14, 1.802, -4.752], [-11.009, -0.908, -2.798], [-7.864, -0.908, -2.798], [-9.436, 1.816, -2.798], [-4.718, -0.908, -2.798], [-6.291, 1.816, -2.798], [-1.573, 4.54, -2.798], [-3.145, 1.816, -2.798], [-9.436, 0.0, -2.226], [-6.291, 0.0, -2.226], [-7.864, 2.724, -2.226], [-3.145, 0.0, -2.226], [-4.718, 2.724, -2.226], [0.0, 0.0, -2.226], [-1.573, 2.724, -2.226], [-9.436, 0.0, -0.334], [-6.291, 0.0, -0.334], [-7.864, 2.724, -0.334], [-3.145, 0.0, -0.334], [-4.718, 2.724, -0.334], [0.0, 0.0, -0.334], [-1.573, 2.724, -0.334], [-11.009, -0.908, 0.334], [-7.864, -0.908, 0.334], [-9.436, 1.816, 0.334], [-4.718, -0.908, 0.334], [-6.291, 1.816, 0.334], [-1.573, 4.54, 0.334], [-3.145, 1.816, 0.334], [-11.009, -0.908, 2.3], [-7.864, -0.908, 2.3], [-9.436, 1.816, 2.3], [-4.718, -0.908, 2.3], [-6.291, 1.816, 2.3], [-1.573, 4.54, 2.3], [-3.145, 1.816, 2.3], [-9.436, 0.0, 2.872], [-6.291, 0.0, 2.872], [-7.864, 2.724, 2.872], [-3.145, 0.0, 2.872], [-4.718, 2.724, 2.872], [0.0, 0.0, 2.872], [-1.573, 2.724, 2.872], [-9.458, -0.004, 4.762], [-6.303, -0.014, 4.764], [-7.871, 2.712, 4.796], [-3.127, 0.009, 4.78], [-4.71, 2.708, 4.815], [-0.011, 0.022, 4.796], [-1.558, 2.746, 4.789], [-11.012, -0.89, 5.477], [-7.898, -0.896, 5.381], [-9.472, 1.796, 5.398], [-4.709, -0.886, 5.361], [-6.301, 1.785, 5.364], [-1.562, 4.549, 5.471], [-3.09, 1.817, 5.416], [-7.878, 2.704, 7.695], [-4.722, -0.915, 7.32], [-4.714, 2.722, 7.631], [-7.901, -0.933, 7.344], [-9.435, 1.789, 7.379], [-9.42, 0.008, 8.136], [-3.117, 1.845, 7.446], [-1.564, 4.586, 7.466], [-1.56, 2.802, 8.112], [-6.289, 1.757, 7.485], [-6.317, -0.133, 7.976], [-3.178, 0.008, 7.973], [-10.96, 2.755, 8.006], [-11.019, -0.86, 7.481], [-6.398, -0.717, 9.739], [-3.507, 0.012, 9.788], [-10.591, 2.814, 9.832], [-10.862, -0.868, 10.694], [-1.557, 2.94, 10.062], [-5.306, 0.635, 10.801], [-2.61, 1.368, 10.866], [-8.032, -0.108, 10.751], [-4.344, 2.365, 10.925], [-7.119, 1.643, 10.908], [-6.074, 3.306, 10.991], [-3.247, 3.974, 10.943], [-8.925, 2.543, 10.992], [-0.622, 4.54, 11.122], [-9.3, -1.139, 11.983], [-1.065, 0.908, 12.087], [-1.486, 2.67, 13.245], [-9.781, 0.657, 12.974], [-7.06, 1.416, 13.063], [-4.271, 2.171, 13.1], [-10.494, -2.146, 13.331], [-5.067, -0.576, 13.383], [-7.764, -1.377, 13.356], [-2.312, -0.112, 13.364], [-5.984, 2.917, 15.402], [-3.259, 3.621, 15.525], [-0.503, 4.307, 15.51], [-8.743, 2.269, 15.452], [-6.732, 0.15, 15.622], [-3.948, 0.852, 15.63], [-1.219, 1.529, 15.733], [-9.52, -0.521, 15.623], [-4.902, -0.912, 17.902], [-2.171, -0.268, 17.835], [-10.477, -2.302, 17.94], [-7.73, -1.554, 17.807], [-5.732, 1.756, 17.8], [-2.895, 2.396, 17.95], [-0.163, 3.048, 17.896], [-8.467, 1.048, 17.844]]}, "structure_relaxed_in_r2scan": {"lattice_angstrom": [[0.0, 5.448, 0.0], [-11.009, -2.724, 0.0], [-3.002, 1.636, 34.486]], "species": ["Ti", "Ti", "Ti", "Ti", "Ti", "Ti", "Ti", "Ti", "N", "N", "N", "N", "Ti", "Ti", "Ti", "Ti", "Ti", "Ti", "Ti", "Ti", "N", "N", "Ga", "Ga", "Ga", "Ga", "Ga", "Ga", "Ga", "N", "N", "N", "N", "N", "N", "N", "Al", "Al", "Al", "Al", "Al", "Al", "Al", "N", "N", "N", "N", "N", "N", "N", "Ga", "Ga", "Ga", "Ga", "Ga", "Ga", "Ga", "N", "N", "N", "N", "N", "N", "N", "Al", "Al", "Al", "Al", "Al", "Al", "Al", "N", "N", "N", "N", "N", "N", "N", "Ga", "Ga", "Ga", "Ga", "Ga", "Ga", "Ga", "N", "N", "N", "N", "N", "N", "N", "Al", "Al", "Al", "Al", "Al", "Al", "Al", "N", "N", "N", "N", "N", "N", "N", "Ga", "Ga", "Ga", "Ga", "Ga", "Ga", "Ga", "Al", "N", "Al", "N", "N", "Al", "N", "N", "Al", "N", "Al", "Al", "Al", "N", "N", "N", "N", "Ti", "N", "Ti", "Ti", "Ti", "N", "N", "Ti", "Ti", "Ti", "Ti", "N", "N", "Ti", "Ti", "Ti", "Ti", "Ti", "Ti", "Ti", "Ti", "Ti", "Ti", "Ti", "Ti", "Ti", "Ti", "Ti", "Ti", "Ti", "Ti", "Ti", "Ti", "Ti", "Ti", "Ti", "Ti"], "cartesian_positions_angstrom": [[-6.367, 2.952, -14.324], [-3.736, 3.884, -14.46], [-1.123, 4.661, -14.444], [-2.967, 1.24, -14.346], [-5.675, 0.46, -14.457], [-9.227, 2.108, -14.172], [-8.253, -0.511, -14.285], [-11.018, -0.739, -14.209], [-1.349, 0.899, -13.129], [-11.018, 1.01, -13.063], [-9.531, -1.579, -13.035], [-3.447, 3.63, -12.471], [-5.24, -0.795, -12.226], [-1.682, 2.708, -12.008], [-10.888, 2.779, -11.99], [-2.665, -0.068, -11.899], [-4.621, 2.078, -11.927], [-7.873, 3.494, -11.895], [-7.359, 0.879, -11.876], [-9.779, 0.083, -11.821], [-6.625, -0.735, -10.783], [-4.107, 0.344, -10.704], [-1.11, 4.36, -9.906], [-9.276, 1.918, -9.899], [-0.248, 1.693, -9.879], [-3.053, 1.916, -9.836], [-6.327, 2.01, -9.827], [-4.775, 4.215, -9.772], [-8.282, -0.669, -9.731], [-1.528, 4.507, -7.934], [-0.021, 1.804, -7.893], [-9.418, 1.846, -7.875], [-3.144, 1.791, -7.877], [-6.292, 1.836, -7.882], [-4.731, -0.924, -7.86], [-7.896, -0.869, -7.839], [-3.116, -0.028, -7.362], [-10.999, 2.726, -7.323], [-1.574, 2.71, -7.314], [-6.302, 0.012, -7.318], [-7.875, 2.749, -7.302], [-9.476, 0.034, -7.3], [-4.707, 2.704, -7.291], [-9.451, 0.009, -5.412], [-6.289, 0.006, -5.425], [-7.861, 2.733, -5.412], [-3.138, -0.013, -5.451], [-4.714, 2.716, -5.409], [-0.002, 0.002, -5.424], [-1.577, 2.722, -5.422], [-11.016, -0.909, -4.756], [-7.868, -0.897, -4.761], [-9.439, 1.825, -4.756], [-4.713, -0.908, -4.767], [-6.293, 1.819, -4.753], [-1.571, 4.537, -4.762], [-3.141, 1.801, -4.763], [-11.009, -0.908, -2.798], [-7.864, -0.908, -2.798], [-9.436, 1.816, -2.798], [-4.718, -0.908, -2.798], [-6.291, 1.816, -2.798], [-1.573, 4.54, -2.798], [-3.145, 1.816, -2.798], [-9.436, 0.0, -2.226], [-6.291, 0.0, -2.226], [-7.864, 2.724, -2.226], [-3.145, 0.0, -2.226], [-4.718, 2.724, -2.226], [0.0, 0.0, -2.226], [-1.573, 2.724, -2.226], [-9.436, 0.0, -0.334], [-6.291, 0.0, -0.334], [-7.864, 2.724, -0.334], [-3.145, 0.0, -0.334], [-4.718, 2.724, -0.334], [0.0, 0.0, -0.334], [-1.573, 2.724, -0.334], [-11.009, -0.908, 0.334], [-7.864, -0.908, 0.334], [-9.436, 1.816, 0.334], [-4.718, -0.908, 0.334], [-6.291, 1.816, 0.334], [-1.573, 4.54, 0.334], [-3.145, 1.816, 0.334], [-11.009, -0.908, 2.3], [-7.864, -0.908, 2.3], [-9.436, 1.816, 2.3], [-4.718, -0.908, 2.3], [-6.291, 1.816, 2.3], [-1.573, 4.54, 2.3], [-3.145, 1.816, 2.3], [-9.436, 0.0, 2.872], [-6.291, 0.0, 2.872], [-7.864, 2.724, 2.872], [-3.145, 0.0, 2.872], [-4.718, 2.724, 2.872], [0.0, 0.0, 2.872], [-1.573, 2.724, 2.872], [-9.446, -0.004, 4.752], [-6.302, -0.004, 4.752], [-7.861, 2.708, 4.752], [-3.127, 0.006, 4.763], [-4.72, 2.701, 4.791], [-0.002, 0.013, 4.776], [-1.56, 2.733, 4.773], [-10.998, -0.896, 5.477], [-7.888, -0.926, 5.412], [-9.434, 1.806, 5.432], [-4.716, -0.893, 5.361], [-6.327, 1.793, 5.434], [-1.555, 4.541, 5.46], [-3.107, 1.815, 5.425], [-7.918, 2.746, 8.09], [-4.712, -0.921, 7.296], [-4.733, 2.721, 7.677], [-7.884, -0.94, 7.324], [-9.426, 1.804, 7.358], [-9.383, 0.019, 8.075], [-3.131, 1.824, 7.435], [-1.563, 4.557, 7.428], [-1.554, 2.763, 8.088], [-6.301, 1.764, 7.47], [-6.318, -0.122, 7.953], [-3.17, -0.026, 7.957], [-10.959, 2.73, 7.97], [-11.008, -0.872, 7.456], [-6.294, -0.752, 9.704], [-3.412, -0.115, 9.785], [-10.721, 2.706, 9.796], [-10.858, -1.025, 10.743], [-1.568, 2.787, 10.02], [-5.271, 0.442, 10.872], [-2.59, 1.253, 10.848], [-8.002, -0.293, 10.687], [-4.326, 2.201, 11.012], [-7.09, 1.429, 11.111], [-6.086, 3.116, 10.862], [-3.267, 3.851, 10.958], [-8.906, 2.36, 10.853], [-0.629, 4.38, 11.091], [-9.276, -1.333, 11.928], [-1.059, 0.753, 12.093], [-1.416, 2.522, 13.299], [-9.729, 0.45, 12.941], [-7.031, 1.18, 13.138], [-4.24, 1.993, 13.159], [-10.458, -2.354, 13.296], [-5.035, -0.759, 13.418], [-7.708, -1.566, 13.252], [-2.323, -0.271, 13.335], [-5.966, 2.719, 15.382], [-3.213, 3.434, 15.486], [-0.48, 4.107, 15.505], [-8.706, 2.093, 15.394], [-6.732, -0.077, 15.623], [-3.937, 0.658, 15.641], [-1.212, 1.273, 15.742], [-9.506, -0.736, 15.576], [-4.891, -1.137, 17.782], [-2.123, -0.522, 17.808], [-10.428, -2.553, 17.828], [-7.701, -1.8, 17.768], [-5.714, 1.539, 17.791], [-2.87, 2.174, 17.902], [-0.134, 2.788, 17.856], [-8.458, 0.792, 17.767]]}}], "notes_on_the_results": {"notes": ["in cells 1 and 2 one or more of the contact's atoms have at least four N neighbours, as in their nitride, which the mixed layer's thickness can miss; the barrier is that of this reacted interface", "in cell 2 the two interfaces together hold much more N than the semiconductor's formula gives, as the search could add and remove atoms; a real contact with less N to draw on could have another barrier", "in 1 of its 2 cells the two crystals have mixed, so the interface isn't abrupt: the barrier there is that of the mixed layer found, and not of the contact's own crystal and face, and the interface energy includes the heat of that reaction, as far as this thin cell and short search let it go", "the search could add or remove atoms at the chemical potentials given, as if from a reservoir, and the interface energy includes what that gained; had the two crystals been their only source, with pure elements left over or the alloy's proportions shifted, the same cells would give −2.67 J/m², or less if those elements reacted in turn"]}, "run_times": ["structure search with the learned potential PET-MAD, 3 runs (167 to 174 atoms): 879 to 991 s each on 16 vCPUs (AMD EPYC).", "r²SCAN relaxation in our DFT code, 2 runs (167 atoms): 406 to 612 s each on 16 vCPUs (AMD EPYC, Intel Xeon).", "r²SCAN single point in our DFT code (167 atoms): 870 s on 16 vCPUs (AMD EPYC).", "r²SCAN single point in our DFT code (167 atoms): 163 s on 16 vCPUs (Intel Xeon)."]}